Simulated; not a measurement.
{"formula": "MgVF4", "space_group": "Cmmm", "property": "lattice thermal conductivity", "of": {"temperature_K": 600}, "method": {"name": "the phonons' Boltzmann equation with three-phonon, four-phonon and isotope scattering but none by spins, and wave-like tunnelling between branches, on forces from r²SCAN+U", "program": "The DFT code, phono3py 4.13 and FourPhonon 1.3, with our own scripts for the force constants", "known_error": "In our test of r²SCAN near 300 K on 44 crystals that are bonded in three dimensions, it lay typically 13% above single crystals' measured values and 50% above polycrystals', and one in ten was off by a factor of 2. None of those was a metal or a magnet, or held hydrogen."}, "notes": ["The crystal is taken as perfectly ordered, and any mixing of its elements on one kind of site, as in a solid solution, would usually lower the conductivity, and greatly if their masses differ widely.", "The conductivity is a mean over directions, for the perfect lattice as it is at 0 K, whether or not that survives to this temperature.", "The force constants were fitted to the forces in 76 randomly displaced supercells, with Born charges found by perturbation theory with PBEsol+U, on the crystal as relaxed in that, with a U of 2.4 eV on V.", "The strongest bonds set the cubic forces' share, which says little of a loosely held atom.", "The carriers' medians are weighted by the heat that each mode carries, and that of the free path needn't be the product of the other two. These medians follow whichever modes still carry the heat, so more scattering can raise them.", "Branches are counted from the lowest at each wavevector.", "The phonons' mesh has 1,666 wavevectors, and a listed mode's share of the heat is that of all its equivalent wavevectors together. The modes nearest Γ also stand for the longer waves that the mesh misses, so their shares, and those of the lowest frequencies, depend on the mesh. The four-phonon rates are sampled at random, so the lifetime and share of a mode that is scattered mostly that way can be far off.", "Tunnelling between branches is in the conductivity, and is left out of the shares of the heat and of the medians.", "An element's sites are numbered in the order in which the structure lists them.", "The heat capacity and the diffusivity too are the vibrations' alone.", "Wavevectors q are in the reciprocal axes of the conventional cell.", "The remaining notes are on the crystal's structure and ground state.", "In our tests on five chlorides and bromides, the gap in r²SCAN with a U was up to 1.5 eV too narrow. We have tested no fluoride, whose gap may be several eV too narrow.", "r²SCAN+U can choose the wrong magnetic order, or give one to a crystal that really has none."], "structure": {"cell": {"a": 6.733, "b": 6.71, "c": 3.103}, "sites": [["Mg", "2a", 0, 0, 0], ["V", "2c", 0.5, 0, 0.5], ["F", "4g", 0.2931, 0, 0], ["F", "4j", 0, 0.1896, 0.5]], "relaxed_in": "r²SCAN+U (U = 1 eV on V)", "starting_structure": "a calculated one from the Alexandria database"}, "values": {"conductivity_W_per_m_K": 7.4, "conductivity_by_axis_W_per_m_K": {"a": 6.4, "b": 6.1, "c": 9.7}, "isotopically_pure_conductivity_W_per_m_K": 7.4, "conductivity_in_100_nm_grains_W_per_m_K": 6.5, "conductivity_by_axis_within_one_100_nm_grain_W_per_m_K": {"a": 5.6, "b": 5.4, "c": 8.4}, "frequency_below_which_heat_is_carried_in_100_nm_grains_cm-1": {"50%": 138, "90%": 298}, "percent_of_heat_by_the_lowest_three_branches_in_100_nm_grains": 50, "lattice_thermal_diffusivity_mm2_per_s": 2.2, "isochoric_heat_capacity_MJ_per_m3_K": 3.37, "heat_carriers": {"median_free_path_nm": 7.0, "median_speed_km_per_s": 3.3, "median_lifetime_ps": 2.1, "percent_of_heat_capacity_that_carries_half_the_heat": 4.4}, "frequency_below_which_heat_is_carried_cm-1": {"50%": 124, "90%": 281}, "percent_of_heat_by_frequency_cm-1": {"0 to 50": 13, "50 to 100": 25, "100 to 150": 22, "150 to 200": 16, "200 to 250": 11, "250 to 300": 5, "300 to 350": 4, "over 350": 5}, "percent_of_heat_by_branch": {"1": 25, "2": 20, "3": 10, "4": 13, "5": 6, "6": 5, "7 to 18": 21}, "modes_that_carry_the_most_heat": [{"branch": 3, "at": "q = (0, 0, 1/17)", "equivalent_wavevectors": 2, "frequency_cm-1": 43, "speed_km_per_s": 6.8, "lifetime_ps": 14, "percent_of_heat": 1.1}, {"branch": 1, "at": "q = (0, 1/7, 1/17)", "equivalent_wavevectors": 4, "frequency_cm-1": 29, "speed_km_per_s": 3.7, "lifetime_ps": 24, "percent_of_heat": 1.1}, {"branch": 2, "at": "q = (0, 0, 1/17)", "equivalent_wavevectors": 2, "frequency_cm-1": 25, "speed_km_per_s": 4.0, "lifetime_ps": 39, "percent_of_heat": 1.1}, {"branch": 2, "at": "q = (0, 1/7, 1/17)", "equivalent_wavevectors": 4, "frequency_cm-1": 41, "speed_km_per_s": 4.4, "lifetime_ps": 16, "percent_of_heat": 1.1}, {"branch": 2, "at": "q = (1/7, 0, 0)", "equivalent_wavevectors": 2, "frequency_cm-1": 28, "speed_km_per_s": 3.9, "lifetime_ps": 34, "percent_of_heat": 1.1}, {"branch": 2, "at": "q = (0, 1/7, 0)", "equivalent_wavevectors": 2, "frequency_cm-1": 21, "speed_km_per_s": 3.0, "lifetime_ps": 45, "percent_of_heat": 0.8}, {"branch": 1, "at": "q = (0, 0, 1/17)", "equivalent_wavevectors": 2, "frequency_cm-1": 19, "speed_km_per_s": 3.0, "lifetime_ps": 54, "percent_of_heat": 0.8}, {"branch": 1, "at": "q = (1/7, 1/7, 1/17)", "equivalent_wavevectors": 8, "frequency_cm-1": 36, "speed_km_per_s": 3.2, "lifetime_ps": 14, "percent_of_heat": 0.8}], "heat_capacity_weighted_anharmonic_linewidth_percent_of_frequency": 3.4, "cubic_forces_at_classical_thermal_displacements_percent_of_harmonic": 29, "four_phonon_percent_of_heat_carrying_phonons_scattering": 19, "tunnelling_percent_of_conductivity": 7}, "ground_state": {"method": "r²SCAN+U", "program": "dft", "energy_above_hull_meV_per_atom": 5, "magnetic_order": "antiferromagnetic"}, "notes_on_the_results": {"notes": ["The forces are those of the antiferromagnetic state that was calculated, at 0 K. Its spins then have less symmetry than the crystal, so the fit averages the force constants over their domains, and misses the harmonic forces by 0.8%. Heat that the spins carry is left out, and so is their scattering of phonons. That scattering would lower the lattice's part, above all where the spins are disordered. In our test at 300 K, MnF₂, MnO and MnTe, and NiO and Fe₂O₃ with a U, came out at 0.7 to 1.4 times their measured conductivities, but Cr₂O₃ at 3.4 times.", "The conductivity would be 25% higher without four-phonon scattering, and 2% lower in the relaxation-time approximation.", "Our own correction for the longest sound waves, which phono3py's mesh samples poorly, gives 6% of the conductivity.", "The grains' walls are taken to scatter every phonon. The conductivity in grains includes 0.56 W/(m K) of tunnelling, which was calculated again with the walls' scattering added to the modes' widths. The values by axis within one grain include tunnelling.", "Tunnelling isn't calculated again for the mean values without four-phonon scattering and with one isotope of each element, but is held at 0.55 W/(m K).", "By the fitted force constants, the lowest optical mode at Γ is 65 cm⁻¹, with 100% of its kinetic energy on F (57% on F1 and 43% on F2); and the lowest mode of the waves that double the cell, at the zone-boundary point q = (1, 0, 0), is 96 cm⁻¹, moving the atoms mostly along b, with 46% of its kinetic energy on V, 35% on F (30% on F2) and 18% on Mg. A mode can be low because its atoms are heavy, so these shares needn't show which atom is held most loosely.", "A separate calculation of its harmonic spectrum, by frozen waves, found no imaginary mode at its own wavevectors."]}, "run_times": {"this_property": ["Drawing of randomly displaced supercells: 1 s on 4 vCPUs (AMD EPYC).", "r²SCAN+U single point, 72 runs (spin-polarised): from 7 s (36 atoms, 12 k-points) to 27 s (60 atoms, 12 k-points) on 16 vCPUs (AMD EPYC), summing to 18 min.", "r²SCAN+U single point, 8 runs (spin-polarised): from 21 s (36 atoms, 2×2×2 k-mesh) to 31 s (36 atoms, 9 k-points) on 4 vCPUs (AMD EPYC), summing to 3.5 min.", "PBEsol+U single point, 2 runs (12 atoms, spin-polarised): 8 s (64 k-points) and 14 s (256 k-points) on 4 vCPUs (AMD EPYC).", "PBEsol+U relaxation (12 atoms, 64 k-points, spin-polarised, 6 steps): 17 s on 4 vCPUs (AMD EPYC).", "PBEsol+U single point with band energies (12 atoms, 256 k-points, bands at 121 k-points, spin-polarised): 9 s on 16 vCPUs (AMD EPYC).", "PBEsol+U single point with band energies (12 atoms, 256 k-points, bands at 18 k-points, spin-polarised): 17 s on 4 vCPUs (AMD EPYC).", "PBEsol+U DFPT permittivity and Born charges with their ground state (12 atoms, 96 k-points, further k-points of its own for the field's response, spin-polarised): 15 s on 16 vCPUs (AMD EPYC).", "phono3py and FourPhonon, phonon Boltzmann transport with three-phonon scattering and randomly sampled four-phonon processes, after a fit of force constants to given forces (6 atoms, 1,666 three-phonon q-points): 2.9 min on 16 vCPUs (AMD EPYC).", "Together these used 5.9 vCPU-hours."]}}